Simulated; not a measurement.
{"formula": "GaSb", "space_group": "F-43m", "property": "a dopant's or impurity's charge states, levels and formation energy", "of": {"defect": "interstitial K"}, "series": ["Guests between the atoms in GaSb (F-43m)", "K between the atoms in different crystals"], "results": {"r²SCAN+rVV10": {"method": {"name": "r²SCAN+rVV10 supercell at one k-point, searched from several starting structures in PBEsol, corrected for its size, and set against HSE06's band edges, with the energies of the states that are stable or nearly so from a larger supercell of 128 atoms at four k-points", "program": "VASP 6.6.1 for the supercells and the alignment of the band edges, and our DFT code for the host's permittivities, gap in HSE06 and competing phases, with our own scripts for the search, the relaxations and the size correction", "known_error": "As it's run here, against 10 measured levels of interstitials (all in Si or Ge), this method was 0.08 eV off on average, or 7% of the gap (18% at worst), where guessing mid-gap is 27% off. Any that it didn't find in the gap (2) count as at its edge. That passed our mark. The tests of the method as it's run here weren't blind: the calculation, and our rules for which values count, were refined after results on those cases had been seen, though nothing was fitted to them. Formation energies were checked only for 8 interstitial 3d metals in Si, and were 0.43 eV (16%) from measured ones on average, and mostly too low.", "formation_energies": "They are VASP's, all lowered by 0.02 eV, which is our DFT code's difference from it on single points at a charge of +1, each with its own elements. That is because VASP's PAW files here are lighter."}, "values": {"host_band_gap_in_HSE06_eV": 0.88, "stable_charges": [1, 0], "transition_levels": [{"charges": "+1/0", "rests_on": "a hydrogen-like model with r²SCAN's band mass", "above_valence_band_eV": 0.88, "below_conduction_band_eV": 0.0, "kind": "shallow donor"}], "formation_energy_with_fermi_level_at_valence_band_top_eV": {"+1": 1.75, "0": 2.62}, "formation_energy_with_fermi_level_in_mid_gap_eV": 2.19, "growth_for_these_energies": {"favours_the_defect": "most", "chemical_potentials_from_elements_at_0_K_eV": {"K": -1.03}, "in_equilibrium_with": ["solid K₂Ga₃Sb₃ (structure by analogy)"]}}, "bader_charges": {"method": "Bader's partition of r²SCAN+rVV10's density in our DFT code, on VASP's structures and spins, in units of e. They are usually much smaller than formal charges.", "by_the_cell's_charge": {"+1": {"guest": 0.62, "nearest_neighbours": [{"element": "Ga", "count": 4, "mean_charge": 0.32, "in_the_perfect_crystal": 0.37}, {"element": "Sb", "count": 6, "mean_charge": -0.42, "in_the_perfect_crystal": -0.37}]}}}, "second_code": {"method": "Our DFT code repeated the stable states in r²SCAN+rVV10 as single points on VASP's structures and spins, with its own PAW files and its own energies of the elements. It then searched each for a lower electronic state, with the spin free and the atoms held. The structures, the band edges, any change in a larger supercell and any hydrogen-like estimate are taken from the first calculation, so those aren't checked.", "formation_energy_from_the_elements_in_mid_gap": {"VASP_eV": 1.18, "dft_eV": 1.16, "difference_as_percent": -1.9}, "search_by_charge": {"+1": "It found no state more than 0.05 eV lower."}}}, "HSE06": {"method": {"name": "HSE06 supercell at one k-point, with the atoms relaxed from where r²SCAN+rVV10 left them after a search in PBEsol, and corrected for its size, with r²SCAN+rVV10's changes of energy in a larger supercell of 128 atoms at four k-points", "program": "Our DFT code, after the semilocal runs in VASP 6.6.1, with our own scripts for the search, the relaxations and the size correction", "known_error": "As it's run here, against 9 measured levels of interstitials (all in Si or Ge), this method was 0.13 eV off on average, or 12% of the gap (28% at worst), where guessing mid-gap is 26% off. Any that it didn't find in the gap (2) count as at its edge. That missed our pass mark, since it lacked over a fifth of the levels. It gave no value for 1 more. The tests of the method as it's run here weren't blind: the calculation, and our rules for which values count, were refined after results on those cases had been seen, though nothing was fitted to them."}, "values": {"host_band_gap_eV": 0.88, "stable_charges": [1, 0], "transition_levels": [{"charges": "+1/0", "rests_on": "a hydrogen-like model with r²SCAN's band mass", "above_valence_band_eV": 0.88, "below_conduction_band_eV": 0.0, "kind": "shallow donor"}]}}, "DD-RSH-CAM": {"method": {"name": "DD-RSH-CAM supercell at one k-point, with the atoms relaxed from where r²SCAN+rVV10 left them after a search in PBEsol, and corrected for its size, with r²SCAN+rVV10's changes of energy in a larger supercell of 128 atoms at four k-points", "program": "Our DFT code, after the semilocal runs in VASP 6.6.1, with our own scripts for the search, the relaxations and the size correction", "known_error": "As it's run here, against 9 measured levels of interstitials (all in Si or Ge), this method was 0.23 eV off on average, or 20% of the gap (54% at worst), and mostly too high, where guessing mid-gap is 26% off. Any that it didn't find in the gap (2) count as at its edge. That missed our pass mark, since it lacked over a fifth of the levels. It gave no value for 1 more. The tests of the method as it's run here weren't blind: the calculation, and our rules for which values count, were refined after results on those cases had been seen, though nothing was fitted to them."}, "values": {"host_band_gap_eV": 1.01, "stable_charges": [1, 0], "transition_levels": [{"charges": "+1/0", "rests_on": "a hydrogen-like model with r²SCAN's band mass", "above_valence_band_eV": 1.01, "below_conduction_band_eV": 0.0, "kind": "shallow donor"}]}}}, "agreement": "The functionals r²SCAN+rVV10, HSE06 and DD-RSH-CAM agree that this defect can turn positive (a donor level), and that it is stable at a charge of +1 and 0. A level counts here however deep it is, and needn't dope the crystal. The one level that can be compared is (+1/0): r²SCAN+rVV10, HSE06 and DD-RSH-CAM make it shallow by the same hydrogen-like model, and differ by under 1% of the gap. These results aren't independent: the hybrids start from r²SCAN+rVV10's structures and spins, or from each other's, and try no other charge, and r²SCAN+rVV10 takes HSE06's band edges.", "formation_energy_from_the_elements_in_mid_gap": {"about": "The guest comes from its element at 0 K, and any atom that it replaces returns to its own, so no compound limits their chemical potentials. The Fermi level is in the middle of HSE06's gap, and each method has its own lowest charge there. The elements have r²SCAN's structures and magnetic orders in each method, but for weak moments and moves worth under 0.05 eV, and any change that r²SCAN found in a larger supercell is added in each. Unless it's noted otherwise, the r²SCAN and rev-vdW-DF2 values are VASP's, shifted by our DFT code's difference from it on single points in r²SCAN. The HSE06 value comes from the same code and supercells as its levels, with no dispersion forces. The rev-vdW-DF2 value comes from single points in VASP on r²SCAN's structures and spins, at each charge within 0.5 eV of the lowest in r²SCAN. HSE06's and rev-vdW-DF2's formation energies haven't been checked against measurements.", "r²SCAN+rVV10": {"program": "VASP, shifted towards our DFT code", "charge": 1, "energy_eV": 1.16}, "HSE06": {"program": "our DFT code", "charge": 1, "energy_eV": 1.58, "by_charge_with_fermi_level_at_valence_band_top_eV": {"+1": 1.14}}, "rev-vdW-DF2": {"program": "VASP, shifted towards our DFT code", "charge": 1, "energy_eV": 1.23}, "agreement": {"on_the_sign": "they agree", "spread_eV": 0.42, "spread_as_percent_of_the_mean_size": 32}}, "explaining_quantities": {"about": "These are for the first supercell, and the charges that came out stable, except those whose energy is only an estimate. Each functional relaxes from the last one's structure, and stops once it's predicted to gain under 8 meV more (16 in r²SCAN, after its first step), so distances may be a few hundredths of an Å off its own minimum, or still the last one's. One k-point can split bonds that should be equal, by as much as 6% for a soft centre in a narrow gap, and so a splitting of that size doesn't show a real distortion. A guest's move off its site may be false too. Orbitals are Kohn–Sham ones at the supercell's one k-point, which misses the band edges, and count from that functional's own valence-band top with no correction for the cell's charge, so they aren't transition levels. The nearest atoms needn't all be bonded.", "host_band_edges_on_r²SCAN+rVV10's_structure_with_the_mean_potentials_aligned": {"r²SCAN+rVV10": {"valence_band_top_eV": 0.0, "conduction_band_bottom_eV": 0.5}, "HSE06": {"valence_band_top_eV": -0.2, "conduction_band_bottom_eV": 0.67}}, "host_static_permittivity_in_r²SCAN_principal_values": [16.3, 16.3, 16.3], "r²SCAN+rVV10": {"moments_and_shares": "within VASP's atomic spheres", "by_charge": {"+1": {"no_atom_moved_in_this_functional": true, "nearest_atoms_Å": {"Ga": [2.82, 2.83, 2.84, 2.85], "Sb": [3.12, 3.12, 3.12, 3.13, 3.13, 3.13]}, "largest_move_of_a_host_atom_Å": 0.22, "the_cell's_moment_μB": 0, "highest_filled_orbital": {"eV": -0.17, "percent_on_the_guest": 0}, "lowest_empty_orbital": {"eV": 1.13, "percent_on_the_guest": 1}}}}, "HSE06": {"moments_and_shares": "Hirshfeld's and Voronoi's, in our DFT code", "by_charge": {"+1": {"no_atom_moved_in_this_functional": true, "nearest_atoms_Å": {"Ga": [2.82, 2.83, 2.84, 2.85], "Sb": [3.12, 3.12, 3.12, 3.13, 3.13, 3.13]}, "largest_move_of_a_host_atom_Å": 0.22, "the_cell's_moment_μB": 0, "highest_filled_orbital": {"eV": -0.23, "percent_on_the_guest": 0}, "lowest_empty_orbital": {"eV": 1.54, "percent_on_the_guest": 1}}}}, "DD-RSH-CAM": {"moments_and_shares": "Hirshfeld's and Voronoi's, in our DFT code", "by_charge": {"+1": {"no_atom_moved_in_this_functional": true, "nearest_atoms_Å": {"Ga": [2.82, 2.83, 2.84, 2.85], "Sb": [3.12, 3.12, 3.12, 3.13, 3.13, 3.13]}, "largest_move_of_a_host_atom_Å": 0.22, "the_cell's_moment_μB": 0, "highest_filled_orbital": {"eV": -0.2, "percent_on_the_guest": 0}, "lowest_empty_orbital": {"eV": 1.54, "percent_on_the_guest": 1}}}}}, "structure": {"host": {"relaxed_in": "r²SCAN+rVV10", "relaxed_by": "our DFT code", "cell": {"a": 6.105}, "sites": [["Ga", "4a", 0, 0, 0], ["Sb", "4c", 0.25, 0.25, 0.25]], "starting_structure": "a calculated one from the Materials Project"}, "defect_in_r²SCAN+rVV10": {"supercell_vectors_Å": [[9.157, 0.0, -9.157], [0.0, 9.157, -9.157], [9.157, 9.157, 0.0]], "the_16_nearest_atoms_from_the_guest_by_charge_Å": {"+1": [["Ga", -1.63, -1.63, 1.64], ["Ga", 1.63, -1.64, -1.63], ["Ga", -1.63, 1.64, -1.65], ["Ga", 1.66, 1.64, 1.64], ["Sb", 0.01, 3.12, -0.01], ["Sb", -3.12, -0.01, -0.02], ["Sb", 0.03, -0.01, 3.12], ["Sb", 3.13, -0.02, 0.0], ["Sb", -0.01, -0.02, -3.13], ["Sb", -0.01, -3.13, 0.0], ["Ga", -1.54, 4.57, 1.54], ["Ga", -1.53, 1.51, 4.59], ["Ga", -4.6, 1.52, 1.53], ["Ga", 1.55, 4.58, -1.55], ["Ga", 1.53, 1.51, -4.6], ["Ga", 4.6, 1.51, -1.54]]}}}, "notes": {"on all the methods": ["Charges from +1 to −1 were calculated, in a supercell of 54 atoms whose images lie 12.9 Å apart. There, at one mean-value k-point, away from Γ, VASP relaxed 33 defect structures with PBEsol, and then, with r²SCAN+rVV10, the best at each charge that the defect held. A relaxation stops, often at its first step in the second functional, once it is predicted to gain under 4 meV more in the first or 8 meV in the second (16 after its first step), and that gain is counted. One that runs out of steps may have up to 50 meV left. The size correction (after Kumagai and Oba) uses a static permittivity of 16.3. Across a direct gap of only 0.53 eV that permittivity may be too large, and so the correction too small. Of the structures in PBEsol, 24 began from random places, at a charge of +1. An earlier best structure at each such charge was also relaxed further in PBEsol, towards a tolerance of 0.2 meV. Where PBEsol left other forms near the best there, the lowest few were relaxed in r²SCAN+rVV10 too. That stage found no clearly lower state that is counted.", "At a charge of +1, it has 4 Ga at 2.84 Å and 6 Sb at 3.13 Å.", "Only its likeliest places and some random ones were calculated, so a lower one may have been missed.", "A guest that takes a host atom's site, and leaves that atom between the others, can count as this defect too, but the search often misses such forms. The values aren't compared with those of the two as separate defects, which may cost less.", "Only the nearest neighbours are listed, so longer bonds may be left out.", "Every value leaves out spin–orbit coupling, which in r²SCAN+rVV10 narrows the host's gap by 0.22 eV (42%).", "The host was relaxed with its symmetry kept. On a coarser k-mesh that both codes took, VASP's gap with the supercell's PAW files differs from our DFT code's in HSE06 by +0.007 eV (+0.8%), and in DD-RSH-CAM by +0.060 eV (+5.9%). The conduction-band bottom is set by our DFT code's gap, so depths below it from VASP's cells would change by as much against VASP's own.", "DD-RSH-CAM's share of exact exchange comes from the electronic permittivity in r²SCAN, and wasn't made self-consistent. Fitted to the screening in the random-phase approximation on r²SCAN's bands, its inverse range is 1.16 Å⁻¹.", "The search can still miss a lower structure. In 91 settled defects of a random sample, twelve further random starting structures at each charge that they held lowered the least energy at some Fermi level by over 0.1 eV in 11, in r²SCAN's first supercell. The median of those falls was 0.4 eV (17% of the gap), and the largest 1.9 eV. Counting unstable charges too, 27 of 424 states fell by over 0.1 eV. This record's search had one more round than was tested there, and how often that still misses a structure wasn't measured.", "To scale any error here, 0.1 eV is 11% of this crystal's gap in HSE06. The tests and other runs of ours that the methods' notes cite mostly used earlier builds of the programs."], "on r²SCAN+rVV10": ["Aligned by the mean electrostatic potential, HSE06's valence-band top lies 0.20 eV below r²SCAN+rVV10's, and its conduction-band bottom 0.18 eV above r²SCAN+rVV10's, whose gap is 0.50 eV with the supercell's settings. Unless it is said below, a deep level stays put while those edges move, so its depth changes by that edge's shift.", "With r²SCAN+rVV10, VASP also relaxed the states that are stable or nearly so in a larger supercell, of 128 atoms whose images lie 17.3 Å apart, and corrected them likewise. That changed their energies by −0.05 eV at +1. In that cell they and the perfect crystal were last relaxed with four k-points in place of one, which by itself changed their energies by up to 0.01 eV. The results include those changes, while the structures are the first cell's. Any other charge takes the change of the nearest one that was repeated. Counting from the valence-band top, the first cell alone gave (+1/0) shallow, under 0.01 eV from the conduction-band bottom by a hydrogen-like model.", "The level (+1/0) is shallow: no deeper state of its electron was found by a search that began in PBEsol, and a hydrogen-like model with a calculated band mass of 0.056 free-electron masses binds it by under 0.01 eV.", "From its element at 0 K, whatever else that would form, it costs 1.03 eV less.", "The chemical potentials rest on energies at 0 K in r²SCAN+rVV10, by our DFT code, of the elements, the host and any competing phases, each relaxed within its symmetry and searched for lower magnetic states in small cells. Those phases were picked from lists of known and predicted crystals by earlier calculations and learned potentials' estimates, so one may have been missed. Unmeasured cells that seem to be only the host with a little of the guest weren't counted.", "The potentials depend on a compound of which our lists have no measured structure. If it isn't really so stable, the defect would usually cost less."], "on HSE06": ["Our DFT code then relaxed the perfect cell and two of the defect's structures in HSE06, on the same lattice but without dispersion forces. The perfect cell's atoms hardly moved. The valence-band top is the perfect cell's highest level, moved by HSE06's step from its k-point to the true top, and the gap of 0.9 eV is HSE06's by our DFT code.", "At each structure's end our DFT code searched for a lower electronic state, with the net spin free. The atoms were held in that search, so it can miss a state that is lower only once they have moved. For the states that count it found none more than 0.03 eV lower.", "With r²SCAN+rVV10, VASP also relaxed the states that are stable or nearly so in a larger supercell, of 128 atoms whose images lie 17.3 Å apart, and corrected them likewise. That changed their energies by −0.05 eV at +1. In that cell they and the perfect crystal were last relaxed with four k-points in place of one, which by itself changed their energies by up to 0.01 eV. HSE06 wasn't run in that cell, and its energies at those charges are given the same changes. Any other charge takes the change of the nearest one that was repeated.", "As the Fermi level rises through the gap, the defect's charge goes from +1 to 0. (+1/0) is shallow: no deeper state of its electron was found, and a hydrogen-like model with a calculated band mass of 0.056 free-electron masses binds it by under 0.01 eV. No negative state was found to be stable in the gap.", "Counting from the valence-band top, the study from r²SCAN+rVV10's energies, in the same gap, has (+1/0) shallow, under 0.01 eV from the conduction-band bottom by a hydrogen-like model.", "In HSE06 some of the charge is in a band at a charge of 0, so that state is left out.", "The defect's own relaxation in HSE06 gained 0.00 eV at +1.", "These further numbers aren't settled. A state at a charge of 0 isn't counted, since some of the charge is in a band. If it is counted, then by HSE06's own states, at +1 and 0, (+1/0) lies 0.48 eV inside the conduction band. The energy of so spread an electron depends on the cell. At its one k-point, the perfect crystal's lowest empty level lies 0.73 eV above the conduction-band bottom, and the electron gains up to 0.09 eV by exchange with itself.", "A shallow level's depth isn't the hybrid's own, since the model takes the mass and permittivity that the study in r²SCAN used."], "on DD-RSH-CAM": ["Our DFT code then relaxed the perfect cell and two of the defect's structures in DD-RSH-CAM, on the same lattice but without dispersion forces. The perfect cell's atoms hardly moved. The valence-band top is the perfect cell's highest level, moved by DD-RSH-CAM's step from its k-point to the true top, and the gap of 1.0 eV is DD-RSH-CAM's by our DFT code. DD-RSH-CAM's share of exact exchange falls from 100% at short range to 7% at long range, which is the inverse of the crystal's electronic permittivity, and is half way between at 0.4 Å.", "At each structure's end our DFT code searched for a lower electronic state, with the net spin free. The atoms were held in that search, so it can miss a state that is lower only once they have moved. For the states that count it found none more than 0.03 eV lower.", "With r²SCAN+rVV10, VASP also relaxed the states that are stable or nearly so in a larger supercell, of 128 atoms whose images lie 17.3 Å apart, and corrected them likewise. That changed their energies by −0.05 eV at +1. In that cell they and the perfect crystal were last relaxed with four k-points in place of one, which by itself changed their energies by up to 0.01 eV. DD-RSH-CAM wasn't run in that cell, and its energies at those charges are given the same changes. Any other charge takes the change of the nearest one that was repeated.", "As the Fermi level rises through the gap, the defect's charge goes from +1 to 0. (+1/0) is shallow: no deeper state of its electron was found, and a hydrogen-like model with a calculated band mass of 0.056 free-electron masses binds it by under 0.01 eV. No negative state was found to be stable in the gap.", "Counting from the valence-band top, the study from r²SCAN+rVV10's energies, in HSE06's gap of 0.9 eV, has (+1/0) shallow, under 0.01 eV from the conduction-band bottom by a hydrogen-like model.", "In DD-RSH-CAM some of the charge is in a band at a charge of 0, so that state is left out.", "The defect's own relaxation in DD-RSH-CAM gained 0.00 eV at +1.", "These further numbers aren't settled. A state at a charge of 0 isn't counted, since some of the charge is in a band. If it is counted, then by DD-RSH-CAM's own states, at +1 and 0, (+1/0) lies 0.31 eV inside the conduction band. The energy of so spread an electron depends on the cell. At its one k-point, the perfect crystal's lowest empty level lies 0.60 eV above the conduction-band bottom, and the electron gains up to 0.11 eV by exchange with itself.", "A shallow level's depth isn't the hybrid's own, since the model takes the mass and permittivity that the study in r²SCAN used."]}, "run_times": ["HSE06 single point, with a search for lower states, in our DFT code (54 atoms): 175 s on 8 vCPUs (AMD EPYC).", "HSE06 relaxation, with a search for lower states, in our DFT code, 3 runs (54 to 55 atoms): 77 to 356 s each on 8 vCPUs (AMD EPYC).", "HSE06 band edges of the host in our DFT code (2 atoms): 7 s on 16 vCPUs (AMD EPYC).", "DD-RSH-CAM single point, with a search for lower states, in our DFT code (54 atoms): 216 s on 8 vCPUs (AMD EPYC).", "DD-RSH-CAM relaxation, with a search for lower states, in our DFT code, 3 runs (54 to 55 atoms): 134 to 739 s each on 8 vCPUs (AMD EPYC).", "DD-RSH-CAM band edges of the host in our DFT code (2 atoms): 6 s on 16 vCPUs (AMD EPYC).", "HSE06 single point of a reference in our DFT code (1 atoms): 9 s on 8 vCPUs (AMD EPYC).", "r²SCAN+rVV10 single point, with a search for lower states, in our DFT code, 2 runs (54 to 55 atoms): 44 to 131 s each on 8 vCPUs (AMD EPYC, Intel Xeon).", "r²SCAN+rVV10 single point of a reference in our DFT code (1 atoms): 3 s on 8 vCPUs (Intel Xeon)."]}